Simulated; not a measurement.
{"formula": "Na4CaH6", "space_group": "Cmcm", "property": "spin–orbit splittings at the band edges", "method": {"name": "r²SCAN with spin–orbit coupling", "program": "dft", "known_error": "In our tests on 11 semiconductors with no atom heavier than tellurium, r²SCAN's split-off energies were typically 5% under the measured ones (in Carrier and Wei, arXiv:cond-mat/0403409), while its gaps are usually too narrow, and its spin splittings have had only one test against measurement (Sakano et al., arXiv:1205.3005)."}, "notes": ["The bands, and so the gap, were made self-consistent with spin–orbit coupling, with no atom moved.", "The crystal has an inversion, which with time reversal keeps every level twofold, so no band's spins are split.", "Coordinates of k are in the reciprocal axes of the conventional cell.", "The remaining notes are on the crystal's structure and ground state.", "The gap in r²SCAN is typically 20 to 30% too narrow, by our tests."], "values": {"r²SCAN_gap_without_the_coupling_eV": 3.54, "r²SCAN_gap_with_the_coupling_eV": 3.54, "valence_top_at": "near k = (0.3, 0, 0)", "conduction_bottom_at": "Γ", "valence_spin_splitting_meV": 0, "valence_spin_splitting_coefficient_α_eV_Å": 0, "conduction_spin_splitting_meV": 0, "conduction_spin_splitting_coefficient_α_eV_Å": 0}, "structure": {"cell": {"a": 3.335, "b": 11.091, "c": 16.223}, "sites": [["Na", "8f", 0, 0.0932, 0.1336], ["Na", "8f", 0, 0.3619, 0.0446], ["Ca", "4c", 0, 0.8338, 0.25], ["H", "4a", 0, 0, 0], ["H", "4c", 0, 0.1985, 0.25], ["H", "8f", 0, 0.2697, 0.594], ["H", "8f", 0, 0.4385, 0.1716]], "relaxed_in": "r²SCAN", "starting_structure": "a calculated one from the Alexandria database"}, "ground_state": {"method": "r²SCAN", "program": "dft", "energy_above_hull_meV_per_atom": 36, "magnetic_order": "none"}, "notes_on_the_results": {"notes": ["Without the coupling, neither edge is a threefold level that lies clear of the other bands, so no split-off energy is given."]}, "run_times": {"this_property": ["r²SCAN+SOC single point with band energies (22 atoms, 40 k-points, with a search for the band edges over many further k-points): 17 s on 16 vCPUs (Intel Xeon)."]}}